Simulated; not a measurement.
{"formula": "Ba3AcMn2O8", "space_group": "Amm2", "property": "Bader charges", "method": {"name": "r²SCAN+U (U = 1.7 eV on Mn), with Bader's analysis of the density", "program": "our DFT code", "known_error": "In our tests on over 100 crystals, our DFT code's and VASP's mean charges of an element differed by 0.01 e in the median, and by about 0.3 e at most, in perchlorates, where our DFT code's match a calculation with all the electrons."}, "notes": ["Sites are numbered by element in the order of the structure's list, and are given only where an element's atoms differ by 0.05 e or more.", "A Bader charge is not an oxidation state: in a salt it's usually smaller, and in an alloy it also counts how the atoms share the space.", "Our own script averages the atoms' charges, and gives any maximum of the density on a bond between two like atoms of a non-metal or metalloid to those atoms.", "Electrons between the atoms, as in an electride, count as an atom's unless the density has a maximum there.", "The values leave out spin–orbit coupling.", "The remaining notes are on the crystal's structure and ground state.", "r²SCAN+U can choose the wrong magnetic order, or give one to a crystal that really has none."], "caution": "The crystal's structure or ground state is in some doubt; see the notes after the results.", "structure": {"cell": {"a": 5.658, "b": 5.657, "c": 12.977}, "sites": [["Ba", "2a", 0, 0, 0], ["Ba", "2a", 0, 0, 0.2854], ["Ba", "2b", 0.5, 0, 0.4947], ["Mn", "2a", 0, 0, 0.6397], ["Mn", "2b", 0.5, 0, 0.1386], ["Ac", "2b", 0.5, 0, 0.7765], ["O", "2a", 0, 0, 0.4927], ["O", "2a", 0, 0, 0.7927], ["O", "2b", 0.5, 0, 0.2896], ["O", "2b", 0.5, 0, 0.9816], ["O", "8f", 0.2569, 0.2451, 0.6442]], "relaxed_in": "r²SCAN+U (U = 1.7 eV on Mn)", "starting_structure": "a guess, made by putting other elements into another crystal's structure, and relaxing or resizing it with learned potentials"}, "values": {"mean_charges_e": {"Ba": 1.53, "Mn": 1.86, "Ac": 2.24, "O": -1.32}, "charges_of_unlike_sites_e": {"O1": -1.32, "O2": -1.37, "O3": -1.34, "O4": -1.38, "O5": -1.29}, "mean_basin_volumes_Å3": {"Ba": 22.3, "Mn": 7.3, "Ac": 21.8, "O": 13.1}}, "ground_state": {"method": "r²SCAN+U", "program": "our DFT code", "energy_above_hull_meV_per_atom": 0, "magnetic_order": "ferromagnetic", "kind_of_order_is_decided_in_this_method": false}, "notes_on_the_results": {"notes": ["The remaining notes are on the crystal's structure and ground state.", "The magnetic order is undecided, since the lowest states are too close to rank with confidence.", "The crystal comes out as a metal with its U, which suits insulators: a U favours moments, and an order of charges or orbitals that would open a gap can be missed."]}, "run_times": {"this_property": ["Our DFT code, r²SCAN+U single point with Bader charges (14 atoms, 420 k-points, spin-polarised): 61 s on 16 vCPUs (Intel Xeon)."]}}